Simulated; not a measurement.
{"formula": "Ag2FeGaO4", "space_group": "P-3m1", "property": "electric field gradients and quadrupole couplings", "method": {"name": "r²SCAN+U (U = 2.5 eV on Fe)", "program": "dft", "known_error": "In our tests on 74 crystals, none a known magnet or with a U, 83 quadrupole couplings lay typically 10% from the measured ones, but small ones can be far off, and in four salts with nearly degenerate d orbitals Fe's Mössbauer splittings were mostly 1.6 to 3 times too large."}, "notes": ["The gradients are for atoms at rest. Vzz is the tensor's principal value of largest size. A coupling is the size of eQVzz/h, for the isotope's tabulated quadrupole moment Q (Stone, IAEA, INDC(NDS)-0833, 2021). A site's number counts its element's sites in the structure's order.", "The remaining notes are on the crystal's structure and ground state.", "In our tests on oxides, the gap in r²SCAN with a U missed measured ones by 0.5 eV on average, and was about as often too wide as too narrow.", "r²SCAN+U can choose the wrong magnetic order, or give one to a crystal that really has none."], "structure": {"cell": {"a": 3.012, "c": 12.442}, "sites": [["Ag", "2d", "1/3", "2/3", 0.2512], ["Fe", "1a", 0, 0, 0], ["Ga", "1b", 0, 0, 0.5], ["O", "2d", "1/3", "2/3", 0.0834], ["O", "2d", "1/3", "2/3", 0.4201]], "relaxed_in": "r²SCAN+U (U = 2.5 eV on Fe)", "starting_structure": "a calculated one from the Open Quantum Materials Database"}, "values": {"sites": {"Ag": {"Vzz_1e21_V_per_m2": -17.8, "asymmetry": 0.0}, "Fe": {"Vzz_1e21_V_per_m2": 2.96, "asymmetry": 0.03}, "Ga": {"Vzz_1e21_V_per_m2": 3.47, "asymmetry": 0.02, "Vzz_axis": "along c", "isotope": "69Ga", "quadrupole_coupling_size_MHz": 14.4, "highest_NQR_line_MHz": 7.18}, "O1": {"Vzz_1e21_V_per_m2": 4.44, "asymmetry": 0.0, "isotope": "17O", "quadrupole_coupling_size_MHz": 2.75, "highest_NQR_line_MHz": 0.824}, "O2": {"Vzz_1e21_V_per_m2": 2.29, "asymmetry": 0.01, "isotope": "17O", "quadrupole_coupling_size_MHz": 1.41, "highest_NQR_line_MHz": 0.424}}}, "ground_state": {"method": "r²SCAN+U", "program": "dft", "energy_above_hull_meV_per_atom": 2, "magnetic_order": "antiferromagnetic"}, "notes_on_the_results": {"notes": ["By Löwdin's projections, Ga's p orbital along the axis of Vzz holds 0.45 electrons, and the two across it 0.43 each on average. These counts move charge from anions to cations, so they compare only between sites with like neighbours, and to about 0.03 electron. In our tests an imbalance of under 0.2 electron followed the gradient poorly.", "The gradients are those of the magnetic state, whose order, uneven filling of the orbitals or slight distortion can give a site a gradient or an asymmetry that the structure's symmetry forbids. Where it makes a site's atoms differ, the largest is given. Vzz runs from +4.19 to +4.44 at O1. An NQR line leaves out the hyperfine field of that order, which would split it."]}, "run_times": {"this_property": ["r²SCAN+U single point with electric field gradients (32 atoms, 144 k-points, spin-polarised): 44 s on 16 vCPUs (AMD EPYC).", "r²SCAN+U single point (32 atoms, 144 k-points, spin-polarised): 1.7 min on 16 vCPUs (AMD EPYC).", "Together these used 39 vCPU-minutes."]}}